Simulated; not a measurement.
{"formula": "K2Be(SO4)2·2H2O", "space_group": "P2_1/c", "property": "orbital make-up of the electronic states", "method": {"name": "r²SCAN, with Löwdin's projections of the states", "program": "our DFT code", "known_error": "In our tests on 61 crystals, our DFT code and VASP agreed within 0.05 eV on a centre and 1 point on a share nine times in ten, but another choice of orbitals often changes a share by 10 to 60% of itself, and typically moves a centre by 0.1 eV, or by 0.3 for an early metal's d and 0.7 for a metal's p."}, "notes": ["Our DFT code projects the states on free atoms' orbitals, made orthogonal by Löwdin's method, and our own script averages over energy, so counts and shares are approximate.", "A shell's centre is the mean energy of the middle 80% of its filled states, over all its element's atoms, and its marks are the means around their 10% and 90% points. Its count includes its share of the bonds, so a formally empty shell has one too.", "What a shell has below the lowest energy that is counted, as in the 2s bands of N, O and F, is left out, so its count can be short.", "Energies are from the valence-band top, and states are counted down to −12 eV, or −17 for K 3p. A shell may have gaps between its marks, so its centre is a mean and needn't be a level. Weight in a distant band can pull a mark far out, and the centre too.", "The shares of the highest filled and the lowest empty state are means over any states that are degenerate with them. Those within 0.3 eV can differ, since a flatter band nearby can outweigh that state.", "The remaining notes are on the crystal's structure and ground state.", "The gap in r²SCAN is typically 20 to 30% too narrow, by our tests."], "caution": "Some of these results are doubtful; see the notes after them.", "values": {"filled_shells": {"K 3p": {"electrons_per_atom": 6.0, "centre_eV": -10.89, "lower_mark_eV": -11.2, "upper_mark_eV": -10.6}, "H 1s": {"electrons_per_atom": 0.4, "centre_eV": -7.51, "lower_mark_eV": -9.0, "upper_mark_eV": -5.0}, "S 3p": {"electrons_per_atom": 1.2, "centre_eV": -5.94, "lower_mark_eV": -7.4, "upper_mark_eV": -3.8}, "O 2p": {"electrons_per_atom": 4.9, "centre_eV": -3.08, "lower_mark_eV": -7.3, "upper_mark_eV": -0.4}}, "shares_within_0.3_eV_of_the_valence_band_top_percent": {"O 2p": 99, "the rest": 1}, "shares_within_0.3_eV_of_the_conduction_band_bottom_percent": {"H 1s": 12, "O 2p": 3, "the rest": 85}, "shares_of_the_highest_filled_state_percent": {"O 2p": 99, "the rest": 1}, "shares_of_the_lowest_empty_state_percent": {"H 1s": 11, "O 2p": 2, "the rest": 87}}, "structure": {"cell": {"a": 11.109, "b": 11.551, "c": 7.281, "beta": 95.92}, "sites": [["K", "4e", 0.0917, 0.2413, 0.4771], ["K", "4e", 0.3891, 0.0982, 0.8227], ["Be", "4e", 0.233, 0.583, 0.9097], ["H", "4e", 0.0892, 0.5171, 0.6968], ["H", "4e", 0.1883, 0.5854, 0.5951], ["H", "4e", 0.2948, 0.7293, 0.3868], ["H", "4e", 0.4074, 0.6869, 0.9631], ["S", "4e", 0.1259, 0.5531, 0.2473], ["S", "4e", 0.3663, 0.1134, 0.3299], ["O", "4e", 0.01, 0.5948, 0.3059], ["O", "4e", 0.1294, 0.0732, 0.7414], ["O", "4e", 0.1353, 0.6039, 0.059], ["O", "4e", 0.1497, 0.5801, 0.711], ["O", "4e", 0.229, 0.5966, 0.3752], ["O", "4e", 0.269, 0.1867, 0.2406], ["O", "4e", 0.3101, 0.0312, 0.4611], ["O", "4e", 0.3251, 0.6906, 0.8963], ["O", "4e", 0.4254, 0.0458, 0.1954], ["O", "4e", 0.4521, 0.1852, 0.4491]], "relaxed_in": "r²SCAN", "starting_structure": "a calculated one from the Materials Project"}, "ground_state": {"method": "r²SCAN", "program": "our DFT code", "energy_above_hull_meV_per_atom": 0, "magnetic_order": "none"}, "notes_on_the_results": {"notes": ["The highest energy at which K 3p holds most of the states is −10.59 eV, and the next band begins 1.00 eV above that.", "The rest of the states lies in shells that aren't named, such as most elements' outer s, or in no orbital, as between the atoms. At the conduction-band bottom it is so large that the named shells are a poor description. Most metals' empty p shells aren't projected on, so their neighbours' counts and shares take in part of that weight."]}, "run_times": {"this_property": ["Our DFT code, r²SCAN single point with density of states (76 atoms, 36 k-points, 200-point k-mesh for the density of states): 3.5 min on 16 vCPUs (AMD EPYC)."]}}